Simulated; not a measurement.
{"material": "amorphous SiO₂/largely crystalline HfO₂ with an oxide layer of Zr, at 10.9×10¹⁴ cations/cm²", "family": "thinner and thicker dipole layers between amorphous silica and largely crystalline hafnia", "design": {"dopant": "Zr", "codopant": null, "share": 50, "cations": 12}, "added_cations_1e14_per_cm2": {"Zr": 10.88}, "method": "Learned potentials made this structure. NEP89 quenched the two films, and PET-MAD relaxed them, and then, with every mass set to 25 u, melted the middle of the stack at 5000 K, held it at 3200 K for 4.5 ps, cooled it to 1400 K in 9 ps and then to 100 K, and relaxed it. r²SCAN at 500 eV (PAW, Γ point, dipole correction) then relaxed it for up to 12 steps, towards 0.12 eV/Å. Atoms tagged 0 stayed where the potentials put them, and those tagged 2 moved as one body. The undoped stacks' and crystalline oxides' values were calculated beforehand in the DFT code, with the same PAW files. A threshold shift is the vacuum step of a blank, which is the same stack with a layer of HfO₂, less this stack's. The blank's layer has as many cations as this one. What HSE06 adds to the blank is taken from a blank with eight. No cell was tested for whether bonds still join the silica to the hafnia.", "check_against_measurements": "At this dose the method failed its check. With La, Al and Y, mean shifts from the blank were 0.37 V off, where predicting no shift gives 0.29, though the three came out in the measured order. From the stack with no layer, which wasn't the check's zero, they were 0.20 V off. The measured values were interpolated or scaled from other doses, and the other elements and quantities are unchecked at this one. No measured shift was compared for Zr.", "limits": "There is no silicon channel, gate metal or fixed charge, and the layer was put at the interface by hand. The potentials have no explicit long-range electrostatics. PET-MAD's energies favour large dipoles more than r²SCAN's do, so it probably exaggerates differences between layers. The slab's free faces can set its gap. The melt's height is fixed by an assumed volume for each oxide, which the added thickness mostly repeats.", "note": "This is one small glass. Its step scatters from glass to glass by 0.6 to 1.2 V, depending on the layer, so only the mean of many is a prediction. A state's shares are as the DFT code divides it among the atoms, and another division would give other shares.", "zero_of_the_shifts": "The blank only adds HfO₂ to HfO₂, which should shift nothing, yet its vacuum step lies 0.41 ± 0.05 V from that of the stack with no layer, for an unknown cause. So the zero of these shifts is unsure by about that much, and those from the blank were mostly more negative than the measured ones. This layer's mean shift is negative from the blank and positive from the stack with no layer, so the calculation doesn't show which way it moves a threshold.", "threshold_shift_of_all_cells_V": {"mean": -0.118, "standard_error": 0.066, "cells": 128, "mean_from_the_stack_with_no_layer": 0.292}, "r2SCAN": {"vacuum_step_hafnia_less_silica_eV": -2.294, "slab_gap_eV": 3.903, "highest_filled_state_shares": {"O": 0.96, "Si": 0.02, "Hf": 0.0, "Zr": 0.02}, "lowest_empty_state_shares": {"O": 0.35, "Si": 0.0, "Hf": 0.23, "Zr": 0.42}, "threshold_shift_V": 0.311, "largest_force_left_eV_per_angstrom": 0.297, "dopants": {"Zr": {"effective_coordination_number": 5.21, "oxygen_bond_angstrom": 2.082, "share_of_its_oxygens_on_Si": 0.43, "share_of_its_oxygens_on_Hf": 0.43}}, "Si_O_Si_bridges": 39, "oxygens_on_one_Si": 18, "O_O_bonds": 0}, "structure_from_the_learned_potentials": {"cell_angstrom": [10.5, 10.5, 31.0], "elements": "O Si O O O O O O O O O O O Si Si Si O O Si Si O O O O Si Si O Si Si O Si O Si O O O O Si O Si Si O O O Si O O O O O Si O O O O O O O Si O Si O Si O O Si Si Si Si O O O Hf O O Hf Hf O O O O O O O O O O O O Hf O O O Hf O Hf O O O O O O Hf O Hf O O Hf Hf Hf O O Hf O O O Hf Hf O O O O Hf O Hf Hf O Hf O Hf O Hf O O Hf Hf O O O Hf O O O Hf Zr O O Zr O Zr O O O O O O O O Zr O O Zr Zr Zr Zr Zr O O O Zr O O O O O O Zr O O Zr", "tags": "011001110001000011001101111100011001001110000010100101100001111000110011111211222221112122211112112122211122112122221122112121221122211222111212111111111111111111111111111111111111", "positions_angstrom": [[9.02, 7.674, 6.331], [5.338, 6.373, 12.19], [5.025, 7.956, 12.577], [6.569, 7.898, 8.941], [5.704, 0.952, 7.982], [2.626, 7.627, 13.679], [8.239, 8.488, 11.067], [2.592, 1.299, 10.442], [7.184, 9.766, 6.393], [5.627, 4.313, 5.765], [6.888, 3.154, 7.649], [0.622, 7.028, 10.678], [9.786, 10.264, 6.29], [10.114, 6.482, 6.669], [3.222, 9.884, 6.611], [6.782, 3.162, 6.021], [0.889, 1.35, 12.48], [8.94, 1.819, 14.865], [4.653, 4.762, 7.03], [9.652, 3.538, 6.305], [5.598, 6.115, 10.614], [1.631, 9.422, 9.873], [3.261, 10.345, 8.163], [5.959, 2.363, 10.031], [7.119, 4.315, 13.346], [1.858, 7.821, 9.999], [3.092, 7.705, 11.038], [8.829, 0.177, 15.089], [9.175, 4.836, 8.927], [6.327, 1.685, 5.531], [5.993, 0.391, 6.459], [6.737, 10.275, 9.992], [3.406, 8.388, 12.483], [0.166, 2.249, 6.164], [3.303, 5.57, 6.606], [6.744, 5.883, 12.94], [5.41, 5.811, 7.996], [2.508, 6.942, 7.023], [2.997, 9.985, 12.448], [5.092, 2.105, 13.072], [7.633, 8.961, 9.647], [2.224, 7.022, 8.616], [3.272, 8.268, 6.531], [9.987, 6.098, 8.261], [8.67, 9.215, 6.821], [1.891, 0.118, 5.99], [7.605, 0.276, 16.215], [4.352, 3.371, 7.867], [5.857, 0.934, 12.227], [10.084, 5.055, 5.859], [0.534, 0.724, 6.693], [9.972, 4.614, 10.348], [1.067, 7.062, 6.312], [1.136, 5.115, 12.507], [4.115, 5.488, 12.74], [8.748, 9.251, 8.443], [8.274, 3.358, 5.45], [9.363, 3.619, 7.889], [5.638, 2.512, 8.456], [3.497, 2.025, 12.763], [6.717, 1.128, 10.848], [2.931, 3.894, 14.955], [0.033, 5.719, 11.462], [4.597, 10.316, 5.891], [0.81, 0.624, 8.323], [6.348, 6.304, 9.196], [2.432, 0.991, 12.077], [3.743, 7.903, 16.606], [2.168, 0.381, 9.212], [7.698, 5.417, 9.191], [7.034, 4.169, 14.979], [9.283, 6.241, 12.321], [0.22, 7.769, 20.13], [5.389, 6.512, 19.893], [7.186, 9.029, 21.922], [1.984, 0.843, 25.118], [1.922, 10.44, 21.408], [0.174, 6.285, 21.63], [3.733, 7.242, 25.55], [3.732, 10.048, 25.49], [7.231, 10.05, 25.498], [7.234, 1.992, 25.548], [3.733, 4.799, 25.495], [7.322, 1.076, 21.51], [8.964, 3.511, 19.911], [10.456, 0.975, 18.405], [8.973, 4.846, 23.542], [3.631, 6.25, 21.563], [8.982, 7.567, 23.734], [8.982, 0.845, 25.12], [5.482, 10.094, 23.536], [7.324, 8.726, 17.84], [0.208, 8.991, 21.862], [5.496, 10.279, 21.441], [0.028, 0.995, 21.18], [1.983, 6.093, 25.122], [7.348, 6.218, 21.359], [4.565, 6.786, 15.727], [8.972, 10.094, 23.536], [3.461, 3.762, 17.718], [7.231, 4.801, 25.504], [5.482, 4.845, 23.541], [5.484, 0.844, 25.122], [5.374, 1.178, 19.848], [5.522, 5.132, 21.414], [3.789, 8.976, 21.794], [3.733, 1.99, 25.548], [0.234, 3.43, 24.022], [0.396, 2.551, 19.747], [1.9, 5.129, 21.461], [1.981, 4.841, 23.54], [1.817, 6.395, 19.691], [3.735, 8.679, 24.019], [1.984, 2.315, 23.731], [5.483, 7.566, 23.737], [1.98, 10.09, 23.535], [3.724, 7.683, 20.093], [9.007, 4.998, 21.415], [0.231, 10.049, 25.488], [0.234, 7.242, 25.548], [1.931, 9.022, 19.96], [2.123, 1.28, 19.718], [0.234, 8.678, 24.018], [5.599, 8.991, 19.808], [7.233, 3.435, 24.025], [8.864, 10.255, 21.505], [7.234, 7.243, 25.551], [3.734, 3.43, 24.022], [0.27, 3.697, 21.788], [7.133, 2.456, 20.002], [0.235, 1.99, 25.547], [8.982, 6.096, 25.125], [5.485, 2.317, 23.736], [7.236, 3.724, 21.847], [7.184, 7.422, 19.595], [5.484, 6.094, 25.126], [8.983, 2.318, 23.734], [0.232, 4.8, 25.493], [7.696, 0.759, 18.901], [3.773, 2.481, 20.279], [3.762, 3.722, 21.898], [1.983, 7.564, 23.733], [10.291, 7.927, 14.138], [7.233, 8.684, 24.022], [0.413, 7.75, 15.934], [8.522, 3.625, 12.899], [5.474, 1.75, 17.165], [3.66, 2.524, 16.101], [3.749, 10.187, 18.379], [5.731, 10.394, 18.049], [5.265, 1.961, 14.697], [5.078, 8.922, 16.667], [7.497, 7.882, 14.74], [2.259, 1.227, 16.518], [9.927, 9.884, 16.006], [8.801, 10.245, 13.531], [5.891, 3.459, 12.685], [5.493, 3.701, 19.951], [2.529, 5.57, 13.873], [7.787, 3.357, 17.597], [9.556, 6.381, 16.59], [7.076, 2.426, 16.01], [9.407, 1.82, 12.743], [2.157, 5.212, 17.871], [1.882, 10.343, 17.858], [9.048, 10.024, 17.953], [0.214, 8.634, 18.056], [8.263, 1.467, 11.213], [1.752, 6.13, 16.086], [6.507, 7.385, 16.278], [7.125, 6.202, 17.911], [8.939, 8.948, 19.916], [3.495, 7.164, 18.059], [2.105, 3.78, 19.946], [9.176, 6.291, 19.567], [3.687, 1.017, 21.706], [8.946, 5.047, 17.875], [0.362, 4.196, 18.134], [2.371, 8.778, 16.358], [8.621, 7.935, 13.008]]}, "structure_after_r2SCAN": {"cell_angstrom": [10.5, 10.5, 31.0], "elements": "O Si O O O O O O O O O O O Si Si Si O O Si Si O O O O Si Si O Si Si O Si O Si O O O O Si O Si Si O O O Si O O O O O Si O O O O O O O Si O Si O Si O O Si Si Si Si O O O Hf O O Hf Hf O O O O O O O O O O O O Hf O O O Hf O Hf O O O O O O Hf O Hf O O Hf Hf Hf O O Hf O O O Hf Hf O O O O Hf O Hf Hf O Hf O Hf O Hf O O Hf Hf O O O Hf O O O Hf Zr O O Zr O Zr O O O O O O O O Zr O O Zr Zr Zr Zr Zr O O O Zr O O O O O O Zr O O Zr", "tags": "011001110001000011001101111100011001001110000010100101100001111000110011111211222221112122211112112122211122112122221122112121221122211222111212111111111111111111111111111111111111", "positions_angstrom": [[9.02, 7.674, 6.331], [5.39, 6.435, 12.171], [5.079, 8.021, 12.523], [6.569, 7.898, 8.941], [5.704, 0.952, 7.982], [2.666, 7.708, 13.565], [8.283, 8.453, 10.962], [2.664, 1.341, 10.38], [7.184, 9.766, 6.393], [5.627, 4.313, 5.765], [6.888, 3.154, 7.649], [0.672, 7.046, 10.698], [9.786, 10.264, 6.29], [10.114, 6.482, 6.669], [3.222, 9.884, 6.611], [6.782, 3.162, 6.021], [1.02, 1.444, 12.431], [9.0, 1.923, 14.628], [4.653, 4.762, 7.03], [9.652, 3.538, 6.305], [5.602, 6.117, 10.61], [1.619, 9.448, 9.898], [3.261, 10.345, 8.163], [5.955, 2.378, 10.027], [7.271, 4.444, 13.197], [1.882, 7.845, 9.981], [3.167, 7.782, 10.962], [8.856, 0.275, 14.784], [9.175, 4.836, 8.927], [6.327, 1.685, 5.531], [5.993, 0.391, 6.459], [6.75, 10.278, 10.001], [3.478, 8.475, 12.395], [0.166, 2.249, 6.164], [3.303, 5.57, 6.606], [6.829, 6.017, 12.896], [5.41, 5.811, 7.996], [2.508, 6.942, 7.023], [3.122, 10.087, 12.402], [5.221, 2.27, 12.917], [7.623, 8.968, 9.598], [2.224, 7.022, 8.616], [3.272, 8.268, 6.531], [9.987, 6.098, 8.261], [8.67, 9.215, 6.821], [1.891, 0.118, 5.99], [7.621, 0.367, 15.885], [4.352, 3.371, 7.867], [6.025, 1.044, 12.219], [10.084, 5.055, 5.859], [0.534, 0.724, 6.693], [10.018, 4.616, 10.329], [1.067, 7.062, 6.312], [1.206, 5.121, 12.482], [4.2, 5.53, 12.769], [8.748, 9.251, 8.443], [8.274, 3.358, 5.45], [9.363, 3.619, 7.889], [5.638, 2.512, 8.456], [3.619, 2.159, 12.647], [6.803, 1.172, 10.779], [2.891, 4.132, 15.219], [0.087, 5.716, 11.443], [4.597, 10.316, 5.891], [0.81, 0.624, 8.323], [6.348, 6.304, 9.196], [2.549, 1.081, 12.008], [3.774, 7.965, 16.317], [2.168, 0.381, 9.212], [7.698, 5.417, 9.191], [7.232, 4.29, 14.831], [9.335, 6.218, 12.316], [0.28, 7.906, 19.777], [5.504, 6.759, 19.489], [7.275, 9.348, 21.612], [2.043, 1.172, 24.748], [2.056, 10.652, 21.053], [0.216, 6.548, 21.322], [3.792, 7.571, 25.18], [3.792, 10.378, 25.121], [7.291, 10.38, 25.129], [7.294, 2.321, 25.179], [3.793, 5.129, 25.126], [7.434, 1.343, 21.069], [9.065, 3.677, 19.557], [10.505, 1.055, 18.109], [9.032, 5.175, 23.172], [3.613, 6.588, 21.009], [9.041, 7.896, 23.365], [9.042, 1.174, 24.751], [5.541, 10.423, 23.167], [7.37, 8.829, 17.483], [0.253, 9.251, 21.512], [5.598, 10.611, 21.101], [0.141, 1.233, 20.859], [2.043, 6.423, 24.753], [7.418, 6.481, 21.023], [4.591, 6.847, 15.431], [9.031, 10.424, 23.167], [3.547, 3.601, 17.725], [7.29, 5.131, 25.134], [5.541, 5.175, 23.172], [5.544, 1.174, 24.752], [5.412, 1.397, 19.456], [5.55, 5.405, 21.024], [3.873, 9.312, 21.411], [3.792, 2.319, 25.179], [0.293, 3.76, 23.653], [0.432, 2.672, 19.409], [1.944, 5.395, 21.048], [2.04, 5.171, 23.17], [1.572, 6.38, 19.152], [3.794, 9.009, 23.65], [2.043, 2.644, 23.361], [5.543, 7.896, 23.367], [2.04, 10.42, 23.166], [3.956, 8.113, 19.606], [9.062, 5.198, 21.067], [0.29, 10.378, 25.118], [0.293, 7.571, 25.179], [1.955, 9.116, 19.669], [2.225, 1.388, 19.308], [0.293, 9.008, 23.649], [5.836, 9.209, 19.553], [7.292, 3.764, 23.656], [8.952, 10.471, 21.135], [7.294, 7.572, 25.181], [3.793, 3.76, 23.652], [0.288, 3.971, 21.475], [7.188, 2.688, 19.534], [0.294, 2.32, 25.178], [9.041, 6.425, 24.756], [5.545, 2.646, 23.367], [7.296, 4.003, 21.469], [7.328, 7.553, 19.232], [5.544, 6.424, 24.757], [9.043, 2.648, 23.365], [0.291, 5.129, 25.124], [7.722, 0.877, 18.516], [3.83, 2.773, 19.839], [3.826, 4.061, 21.492], [2.042, 7.894, 23.363], [10.45, 8.125, 13.841], [7.292, 9.013, 23.653], [0.48, 7.925, 15.658], [8.634, 3.721, 12.707], [5.538, 1.792, 16.917], [3.751, 2.563, 15.992], [3.834, 9.952, 18.309], [5.803, 10.449, 17.756], [5.347, 2.208, 14.545], [5.111, 8.99, 16.364], [7.629, 8.121, 14.556], [2.438, 1.171, 16.274], [9.966, 10.013, 15.7], [8.861, 10.382, 13.228], [6.028, 3.61, 12.523], [5.578, 3.951, 19.591], [2.578, 5.677, 13.838], [7.754, 3.438, 17.416], [9.635, 6.508, 16.269], [7.154, 2.506, 15.775], [9.517, 1.93, 12.52], [2.201, 5.174, 17.47], [1.937, 10.374, 17.661], [9.083, 10.151, 17.622], [0.282, 8.806, 17.728], [8.361, 1.566, 10.996], [1.776, 6.32, 15.824], [6.541, 7.462, 15.962], [7.21, 6.292, 17.547], [8.985, 9.083, 19.57], [3.545, 7.199, 17.758], [2.059, 3.906, 19.653], [9.221, 6.408, 19.196], [3.747, 1.334, 21.34], [9.023, 5.158, 17.519], [0.415, 4.198, 17.645], [2.431, 8.887, 16.115], [8.732, 7.999, 12.844]]}, "run_times": ["melt and quench of 2 cells with the learned potential PET-MAD, 64 runs (180 atoms): 3,702 to 5,894 s each on 4 vCPUs (AMD EPYC, Intel Xeon).", "r²SCAN relaxation, 128 runs (180 atoms): 91 to 1,520 s each on 16 vCPUs (AMD EPYC, Intel Xeon).", "HSE06 single point, 4 runs (180 atoms): 464 to 622 s each on 16 vCPUs (AMD EPYC)."]}